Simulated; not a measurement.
{"formula": "VOF3", "space_group": "Pm", "property": "effective masses", "method": {"name": "r²SCAN+rVV10 without spin–orbit coupling or phonons, as the bare bands' conductivity masses, averaged over each edge's carriers at 300 K", "program": "The DFT code and BoltzTraP2 26.3.1"}, "notes": ["A carrier's mass is the harmonic mean over directions.", "The distance to the next band is the least at one k-point, among the states within 0.1 eV of the edge.", "Values are capped at 50 mₑ. A heavier mass is only rough, and the interpolation's noise can make it far too light.", "Coordinates of k are in the reciprocal axes of the conventional cell.", "The remaining notes are on the crystal's structure and ground state.", "In our tests on thirteen oxides of pentavalent V, the gap in r²SCAN was from 13% narrower than the measured one to 30% wider, and more often wider."], "caution": "Some of these results are doubtful; see the notes after them.", "values": {"electron_mass_mₑ": 10, "electron_masses_by_direction_mₑ": {"along [101]": 3.6, "along b": "over 50", "along [10−1]": "over 50"}, "electron_mass_within_layers_mₑ": 7.1, "electron_density_of_states_mass_mₑ": 15, "effective_density_of_conduction_states_at_300_K_per_cm3": 1.5e+21, "conduction_bottom_at": "zone-boundary point k = (0.5, 0, −0.5)", "distance_to_the_next_conduction_band_eV": 0.07, "hole_mass_mₑ": 4.4, "hole_masses_by_direction_mₑ": {"along [10−1]": 2.1, "along b": 5.9, "along [101]": 44}, "hole_mass_within_layers_mₑ": 3.9, "hole_density_of_states_mass_mₑ": 6.0, "effective_density_of_valence_states_at_300_K_per_cm3": 3.7e+20, "valence_top_at": "zone-boundary point k = (0.5, 0, −0.5)", "distance_to_the_next_valence_band_eV": 0.11}, "structure": {"cell": {"a": 5.537, "b": 7.855, "c": 5.546, "beta": 93.13}, "sites": [["V", "1a", 0, 0, 0], ["V", "1a", 0.4913, 0, 0.5563], ["V", "1b", 0.1156, 0.5, 0.4513], ["V", "1b", 0.6146, 0.5, 0.9514], ["O", "1a", 0.2952, 0, 0.7557], ["O", "1a", 0.7923, 0, 0.7869], ["O", "1b", 0.3181, 0.5, 0.2654], ["O", "1b", 0.8131, 0.5, 0.7612], ["F", "1a", 0.3174, 0, 0.2785], ["F", "1a", 0.8322, 0, 0.2562], ["F", "1b", 0.3337, 0.5, 0.7508], ["F", "1b", 0.8385, 0.5, 0.2462], ["F", "2c", 0.0744, 0.2863, 0.5206], ["F", "2c", 0.0866, 0.2126, 0.0146], ["F", "2c", 0.577, 0.2113, 0.5224], ["F", "2c", 0.5777, 0.2865, 0.0241]], "relaxed_in": "r²SCAN+rVV10", "starting_structure": "a calculated one from the Materials Project"}, "ground_state": {"method": "r²SCAN+rVV10", "program": "dft", "energy_above_hull_meV_per_atom": 19, "magnetic_order": "none"}, "notes_on_the_results": {"notes": ["Electrons, whose edge lies at the zone-boundary point k = (0.5, 0, −0.5): 3.56 mₑ along [101], 120 along b and 470 along [10−1], with a harmonic mean of 10.3. Within the layers the mass runs from 3.56 mₑ along [101] to 470 along [10−1], with a harmonic mean of 7.06, or 6.64 with the heavier counted as 50. Their density-of-states mass, with all bands and valleys, is 15.5 mₑ. At the edge's own wavevector, the next band lies 0.28 eV higher. Among the states within 0.1 eV of the edge, that vertical distance falls to about 0.07 eV.", "HSE06 puts the conduction bottom near k = (0, 0.5, 0.33), so the electrons' masses may differ from these.", "The remaining notes are on the crystal's structure and ground state.", "The crystal's relaxation began in space group P1 with 20 atoms in the primitive cell, and ended within 0.03 Å of the higher symmetry of space group Pm.", "The crystal lies 19 meV per atom above another structure of this formula, one from our own calculations in space group P2_1/c."], "on_the_method": {"known_error": "We have no test on bands as narrow as its electrons' and holes', whose masses depend strongly on the functional, and whose real carriers often hop as small polarons."}}, "run_times": {"this_property": ["r²SCAN+rVV10 single point with band energies, 5 runs (20 atoms, 36 k-points): from 9 s (bands at 76 k-points) to 59 s (bands at 320 k-points) on 16 vCPUs (Intel Xeon), summing to 2.8 min.", "BoltzTraP2, band interpolation and Boltzmann transport (20 atoms, 10 bands, 522 irreducible k-points): 6 s on 4 vCPUs (AMD EPYC).", "Together these used 44 vCPU-minutes."]}}